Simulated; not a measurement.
{"step": "H2O* → OH* + H*", "covered_by": "CO*, 8 in the cell, or 7.8 a nm²", "face": "Ir(111)", "about": "Part of a network of reactions for the thermal atomic layer deposition of Ir on itself. The slab was cut from the crystal at rev-vdW-DF2's lattice (a = 3.859 Å), and is 11.1 Å thick, with its lowest 67% of atoms held. In rev-vdW-DF2's tests of this slab with Cl, CO and an adatom, a finer k-mesh than the energies' moved an energy of adsorption by up to 0.02 eV (1.0%), a wider cell (where the site was the same) by 0.05 eV (2.3%), and more held layers by 0.06 eV (2.9%), where the percentages are of those energies' mean size.", "method": "Plane-wave PAW DFT in our DFT code. rev-vdW-DF2 made the structures and vibrations, from starts that learned potentials proposed, and r²SCAN+rVV10, optB88-vdW and RPBE are single points on those structures. optB88-vdW is close kin to rev-vdW-DF2, so their agreement shows little. RPBE has no dispersion, so it binds large fragments too weakly, to the slab and to each other. A star marks what is adsorbed. Energies are electronic, with no zero-point energy unless they say so. PET-MAD ran with D3 dispersion. The slab is Ir96, with its lowest 64 atoms held, in a cell of 1.03 nm² by 27.5 Å, with a dipole correction. Its k-mesh is 2×2 shifted for structures and 3×3 shifted for energies, which are extrapolated from a Gaussian smearing of 0.2 eV. Each energy had a search for lower electronic states. rev-vdW-DF2's also tested for a magnet, and the other methods have spin only where it found one. In a bond or a structure the slab's atoms are marked (s) and the layer's (l), and z is from the slab's highest atom under the layer alone. Atoms count as bonded within 1.22 times the sum of their covalent radii plus 0.1 Å, and hollows of different stacking aren't told apart. Wavenumbers are with the slab held still, so by the reduced mass the stretch of a bond to one of its atoms is too low, by up to about half where that atom is much the lighter. The layer is held still too, so the stretch of a heavy atom's bond to one of its light atoms can be several times too low. The layer's copies are spectators, and whatever the equation names is added to them. Every structure has that same count, which stay whole on the slab but are arranged anew, and its energy is taken against the layer alone, as its own search arranged it, which needn't be the lowest way. What is added can squeeze the spectators into the rest of a small cell, which can cost more than on a wide face at this coverage. Only a metal atom that is added, bare or in a complex, may bond to spectators, and not if one of its ligands is their like. Any other bond to one counts as another species, and so as another step. Whether such a layer would form, or last at a process's temperature, isn't tested here. Each reactant and product is at its lowest found, in a cell of its own with the whole layer.", "the_layer_alone_in_rev-vdW-DF2": {"copies_by_their_bonds": {"C to 1 Ir": 8}}, "search": "The learned potential PET-MAD began 18 scans and 40 guesses with the bonds half made, tried tops in 64 further arrangements of the spectators, and refined the lowest. DFT tried 3 of its lowest paths, and a lower one may exist. Moves between sites, of the spectators too, are taken to be faster than the step.", "known_errors": ["Against 15 barriers of small molecules on Ru, Rh, Ir and NiAl, derived from measurements (three are those of functionals that match molecular beams, one of them RPBE), the mean absolute error was 0.41 eV (46% of the mean size) in rev-vdW-DF2, 0.50 (55%) in r²SCAN+rVV10, 0.35 (39%) in optB88-vdW and 0.16 (18%) in RPBE. On average rev-vdW-DF2 put the 7 from the gas 0.56 eV (77%) too low, the 5 splittings on the surface 0.29 eV (31%) too low and the 3 recombinations 0.28 eV (22%) too high. In rev-vdW-DF2, 29 differences between them of over 0.2 eV (0.87 on average) were 58% off, and 86% had the right sign. So rev-vdW-DF2 missed our pass mark (0.2 eV and 25%, with differences under 50% off and 85% right in sign). RPBE met it. Trends between faces are barely tested. No measured case had a halogen, a precursor or a large ligand, or was on Mo or a silicide.", "That check is of clean faces. Among spectators only two values were checked, water's binding among O on Ru and CO's barrier to burning among O on Rh (with 0.44 of a layer, against the measured 0.5), and the mean absolute error was 0.18 eV (20% of the mean size) in rev-vdW-DF2, 0.33 (37%) in r²SCAN+rVV10, 0.18 (21%) in optB88-vdW and 0.27 (30%) in RPBE. These are too few for a pass.", "A lower arrangement may exist. A fragment that is no step's reactant has seldom had such a start.", "Of 161 random states and tops on covered faces, a search twice as long from another seed found one lower by over 0.1 eV for 29 (18%), by 1.12 eV at most, and only a higher one for 25. It found one for 1 of the 2 that had none.", "In 14 random cases with no spin in the narrower cells, VASP's r²SCAN+rVV10 gave the saddles' heights over their two ends within 0.008 eV of this program's on average (1.0% of their mean size), and 0.04 eV at worst."], "outcome": "The top is a saddle that was converged on DFT's forces, with a negative curvature along its mode. DFT relaxations from its two sides gave the structures before and after it. Those could stop at 0.05 eV/Å, so either may be a shelf and no true minimum.", "top_above_the_reactants_eV": {"covered": {"rev-vdW-DF2": 0.87, "r²SCAN+rVV10": 0.96, "optB88-vdW": 0.92, "RPBE": 1.02, "range": "0.15 eV, 16% of their mean size (0.09 eV without RPBE)"}, "clean": {"rev-vdW-DF2": 0.79, "r²SCAN+rVV10": 0.86, "optB88-vdW": 0.81, "RPBE": 0.87}}, "top_above_the_free_molecule_eV": {"covered": {"rev-vdW-DF2": 0.58, "r²SCAN+rVV10": 0.44, "optB88-vdW": 0.6, "RPBE": 1.39, "range": "0.95 eV, 126% of their mean size (0.16 eV without RPBE)", "signs": "agree"}, "clean": {"rev-vdW-DF2": 0.26, "r²SCAN+rVV10": 0.16, "optB88-vdW": 0.28, "RPBE": 0.79}}, "top_above_the_products_eV": {"covered": {"rev-vdW-DF2": 0.51, "r²SCAN+rVV10": 0.6, "optB88-vdW": 0.55, "RPBE": 0.51, "range": "0.09 eV, 17% of their mean size (0.09 eV without RPBE)"}, "clean": {"rev-vdW-DF2": 0.56, "r²SCAN+rVV10": 0.68, "optB88-vdW": 0.57, "RPBE": 0.49}}, "reaction_energy_eV": {"covered": {"rev-vdW-DF2": 0.36, "r²SCAN+rVV10": 0.36, "optB88-vdW": 0.38, "RPBE": 0.51, "range": "0.15 eV, 37% of their mean size (0.02 eV without RPBE)", "signs": "agree"}, "clean": {"rev-vdW-DF2": 0.23, "r²SCAN+rVV10": 0.18, "optB88-vdW": 0.23, "RPBE": 0.38}}, "rise_of_the_top_from_the_clean_face_eV": {"rev-vdW-DF2": 0.32, "r²SCAN+rVV10": 0.28, "optB88-vdW": 0.32, "RPBE": 0.6, "range": "0.32 eV, 84% of their mean size (0.04 eV without RPBE)", "signs": "agree"}, "rates": {"about": "By transition-state theory, at kT/h over the highest in free energy of the top and the two sides, with no tunnelling, diffusion or count of equivalent paths. Where two fragments meet, a constant is per site, and is to be multiplied by both coverages. The adsorbate's atoms vibrate harmonically on a rigid slab, with imaginary modes and those under 50 cm⁻¹ raised to that, which understates the entropy of what is loosely bound. They leave out the layer's own vibrations and the entropy of its arrangements.", "°C": [200, 300, 400], "forward": {"rev-vdW-DF2_zero_point_change_to_the_top_eV": -0.17, "rev-vdW-DF2_prefactor_over_the_top_at_300_°C_per_s": "1.5e+12", "log10_rate_constant_per_s": {"rev-vdW-DF2": [4.8, 6.0, 7.0], "r²SCAN+rVV10": [3.8, 5.2, 6.3], "optB88-vdW": [4.2, 5.6, 6.5], "RPBE": [3.1, 4.7, 5.8], "range": [1.7, 1.3, 1.2], "range_without_RPBE": [1.0, 0.8, 0.7]}}, "backward": {"rev-vdW-DF2_zero_point_change_to_the_top_eV": -0.08, "rev-vdW-DF2_prefactor_over_the_top_at_300_°C_per_s": "6.1e+12", "log10_rate_constant_per_s": {"rev-vdW-DF2": [8.2, 9.0, 9.6], "r²SCAN+rVV10": [7.2, 8.2, 8.9], "optB88-vdW": [7.7, 8.6, 9.3], "RPBE": [8.1, 9.0, 9.6], "range": [1.0, 0.8, 0.7], "range_without_RPBE": [1.0, 0.8, 0.7]}}, "from_the_gas": {"about": "Of an ideal gas that is trapped at every collision, and then either leaves or takes this step, on 15 sites a nm². It assumes a free way to where the path begins, which may be a ready hole in the layer, so the real chance may be orders of magnitude lower.", "collisions_per_site_and_s_at_10_Pa": [19000.0, 17000.0, 16000.0], "log10_chance_per_collision_if_the_way_in_is_free": {"rev-vdW-DF2": [-8.5, -7.5, -6.8], "r²SCAN+rVV10": [-7.0, -6.3, -5.8], "optB88-vdW": [-8.7, -7.7, -7.0], "RPBE": [-17.1, -14.7, -12.9], "range": [10.1, 8.4, 7.1], "range_without_RPBE": [1.7, 1.4, 1.2]}}}, "in_rev-vdW-DF2": {"apart": {"H2O*": "no bond to the slab", "H*": "H to 1 Ir", "OH*": "O to 1 Ir"}, "along_the_path": {"before": {"eV_against_the_top_on_the_structures_mesh": -0.83, "parting_O1–H3_Å": 0.98, "bonded": "no bond to the slab"}, "top": {"eV_against_the_top_on_the_structures_mesh": 0.0, "parting_O1–H3_Å": 1.48, "bonded": "O to 1 Ir; H to 1 Ir"}, "after": {"eV_against_the_top_on_the_structures_mesh": -0.38, "parting_O1–H3_Å": 2.73, "bonded": "O to 1 Ir; H to 1 Ir"}}, "at_the_top": {"bonds_to_the_slab_Å": {"O1–Ir(s)": [2.11], "H3–Ir(s)": [1.74]}, "own_bonds_Å": {"O1–H2": 0.98}, "bader_charge_e": -0.21, "bader_charges_e": {"O1": -0.95, "H2": 0.54, "H3": 0.2}, "work_function_eV": {"the_layer_alone": 6.23, "with_it": 6.17}, "wavenumbers_cm-1": "911i 171 273 417 452 779 845 1172 3589", "to_the_nearest_spectators_Å": ["O1–C(l) 2.88", "O1–C(l) 3.05", "H3–C(l) 3.20"], "structure_Å": "O1 0.00 0.00 1.87; H2 -0.67 0.61 2.23; H3 -0.74 -1.14 1.29; Ir(s) 0.26 0.37 -0.19; Ir(s) -1.07 -1.96 -0.21; C(l) 1.61 -2.39 1.79; C(l) 1.48 2.66 1.80; C(l) -3.88 -1.55 1.80"}}, "notes": ["H2O* is bound differently on the clean face (O to 1 Ir), so the two faces' values are of unlike states.", "In RPBE the reactant lies above the free molecule at this structure, so barriers and rates from that state mean little there."], "run_times": ["a search for a fragment's layers with the learned potential PET-MAD (136 atoms): 3,047 s on 16 vCPUs (AMD EPYC).", "anneals by molecular dynamics, and relaxations with a learned potential, and not DFT (112 atoms): 83 s on one shared H100.", "relaxations with a learned potential, and not DFT (112 atoms): 2 s on one shared H100.", "rev-vdW-DF2 relaxation of a slab in our DFT code, 5 runs (112 atoms): 79 to 169 s each on 16 vCPUs (AMD EPYC, Intel Xeon).", "rev-vdW-DF2 single point on a slab in our DFT code, with a search for lower electronic states, 3 runs (112 to 115 atoms): 47 to 1,569 s each on 16 vCPUs (AMD EPYC, Intel Xeon).", "a search for a fragment's poses with the learned potential PET-MAD (99 atoms): 118 s on 16 vCPUs (AMD EPYC).", "a search for a step's saddles with the learned potential PET-MAD, 2 runs (99 to 115 atoms): 721 to 984 s each on 16 vCPUs (AMD EPYC).", "a search for a fragment's poses among spectators with the learned potential PET-MAD (115 atoms): 542 s on 16 vCPUs (Intel Xeon).", "rev-vdW-DF2 search for a saddle and its ends in our DFT code, with the learned potential PET-MAD choosing the steps (115 atoms): 1,493 s on 16 vCPUs (Intel Xeon).", "r²SCAN+rVV10 single point on a slab in our DFT code, with a search for lower electronic states, 2 runs (112 to 115 atoms): 342 to 358 s each on 16 vCPUs (AMD EPYC, Intel Xeon).", "optB88-vdW single point on a slab in our DFT code, with a search for lower electronic states, 2 runs (112 to 115 atoms): 72 to 102 s each on 16 vCPUs (AMD EPYC, Intel Xeon).", "RPBE single point on a slab in our DFT code, with a search for lower electronic states, 2 runs (112 to 115 atoms): 49 to 95 s each on 16 vCPUs (AMD EPYC, Intel Xeon).", "rev-vdW-DF2 force constants of an adsorbate by finite differences in our DFT code (115 atoms): 528 s on 16 vCPUs (Intel Xeon)."]}